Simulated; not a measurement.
{"formula": "Ti4Cu3Ga2", "space_group": "C2/m", "property": "orbital make-up of the electronic states", "method": {"name": "r²SCAN, with Löwdin's projections of the states", "program": "our DFT code", "known_error": "In our tests on 61 crystals, our DFT code and VASP agreed within 0.05 eV on a centre and 1 point on a share nine times in ten, but another choice of orbitals often changes a share by 10 to 60% of itself, and typically moves a centre by 0.1 eV, or by 0.3 for an early metal's d and 0.7 for a metal's p."}, "notes": ["Our DFT code projects the states on free atoms' orbitals, made orthogonal by Löwdin's method, and our own script averages over energy, so counts and shares are approximate.", "A shell's centre is the mean energy of the middle 80% of its filled states, over all its element's atoms, and its marks are the means around their 10% and 90% points. Its count includes its share of the bonds, so a formally empty shell has one too.", "Energies are from the Fermi level, and states are counted down to −12 eV, or −17 for Ti 3d, Ga 4s and Ga 4p. A shell may have gaps between its marks, so its centre is a mean and needn't be a level. Weight in a distant band can pull a mark far out, and the centre too.", "Densities of states are of both spins, and are converged to about 5%, except beside narrow peaks and in dips. Those at the Fermi level are averaged over about 0.1 eV, so beside a steep edge they take in its tail.", "The rest of the states lies in shells that aren't named, such as most elements' outer s, or in no orbital, as between the atoms. Most metals' empty p shells aren't projected on, so their neighbours' counts and shares take in part of that weight.", "The remaining notes are on the crystal's structure and ground state.", "r²SCAN can give a metal moments that are too large, or that the real one lacks, and can choose the wrong order."], "values": {"filled_shells": {"Ti 3d": {"electrons_per_atom": 3.0, "centre_eV": -1.72, "lower_mark_eV": -4.4, "upper_mark_eV": -0.3}, "Cu 3d": {"electrons_per_atom": 9.6, "centre_eV": -3.53, "lower_mark_eV": -4.4, "upper_mark_eV": -2.4}, "Ga 4s": {"electrons_per_atom": 1.3, "centre_eV": -7.02, "lower_mark_eV": -8.7, "upper_mark_eV": -2.9}, "Ga 4p": {"electrons_per_atom": 2.9, "centre_eV": -2.93, "lower_mark_eV": -5.6, "upper_mark_eV": -0.8}}, "states_at_the_fermi_level_per_eV_per_atom": 0.42, "mean_states_per_eV_per_atom_in_ranges_from_the_fermi_level": {"−1.5 to 0 eV": 0.73, "−0.3 to 0 eV": 0.55, "0 to 0.3 eV": 0.36, "0 to 1.5 eV": 0.73}, "shares_at_the_fermi_level_percent": {"Ti 3d": 73, "Ga 4p": 10, "Cu 3d": 8, "the rest": 9}, "states_at_the_fermi_level_per_eV_per_atom_of_its_element": {"Ti 3d": 0.68, "Cu 3d": 0.097, "Ga 4s": 0.007, "Ga 4p": 0.18}}, "structure": {"cell": {"a": 8.752, "b": 4.067, "c": 7.977, "beta": 112.82}, "sites": [["Ti", "4i", 0.0272, 0, 0.3414], ["Ti", "4i", 0.3426, 0, 0.1132], ["Cu", "2a", 0, 0, 0], ["Cu", "4i", 0.3479, 0, 0.4465], ["Ga", "4i", 0.3071, 0, 0.7524]], "relaxed_in": "r²SCAN", "starting_structure": "a calculated one from the Alexandria database"}, "ground_state": {"method": "r²SCAN", "program": "our DFT code", "energy_above_hull_meV_per_atom": 49, "magnetic_order": "antiferromagnetic"}, "notes_on_the_results": {"notes": ["Within 1.5 eV of the Fermi level the density of states, per eV and atom and averaged over about 0.1 eV, is highest (0.99) at the upper end of that range. Within 1.5 eV of the Fermi level it is lowest (0.35) at +0.20 eV."]}, "run_times": {"this_property": ["Our DFT code, r²SCAN single point with density of states (18 atoms, 324 k-points, 2,312-point k-mesh for the density of states, spin-polarised): 3.7 min on 16 vCPUs (AMD EPYC)."]}}